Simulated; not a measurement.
{"formula": "Sn(PF6)F", "space_group": "P1", "property": "point defect", "of": {"defect": "S on F's site", "site": ["F", "1a", 0.0279, 0.9495, 0.4279]}, "method": {"name": "r²SCAN+rVV10 supercell at one k-point, searched from several starting structures in PBEsol, relaxed in VASP, given its energies by single points in our DFT code, corrected for its size, and set against HSE06's band edges", "program": "VASP 6.6.1 for the supercells' structures, with our DFT code for their energies, our DFT code for the band edges and the permittivity, and pydefect 0.10.1 for the correction", "known_error": "Twenty-four acceptors' levels were 0.26 eV from measured ones on average, and mostly too deep; formation energies were 0.5 eV off for Schottky and Frenkel pairs, nearly all in halides, and a like calculation of neutral oxygen vacancies was 0.8 eV off. All those tests but the oxygen vacancies' had VASP's energies for the supercells, and not our DFT code's. The cells weren't relaxed again in our DFT code, which would usually change the energies only slightly. A capture's relaxation and emission peak are more sensitive to that."}, "notes": ["The remaining notes are on the crystal's structure and ground state.", "The gap of a halide in r²SCAN+rVV10 is typically 25 to 35% too narrow, by our tests."], "structure": {"cell": {"a": 4.697, "b": 6.998, "c": 7.218, "alpha": 105.32, "beta": 103.42, "gamma": 90.5}, "sites": [["Sn", "1a", 0, 0, 0], ["Sn", "1a", 0.3491, 0.6933, 0.597], ["P", "1a", 0.5954, 0.5394, 0.0864], ["P", "1a", 0.887, 0.158, 0.5167], ["F", "1a", 0.0279, 0.9495, 0.4279], ["F", "1a", 0.0847, 0.1621, 0.7375], ["F", "1a", 0.1533, 0.2774, 0.4795], ["F", "1a", 0.3365, 0.4197, 0.1269], ["F", "1a", 0.3923, 0.5331, 0.8649], ["F", "1a", 0.4656, 0.7466, 0.1751], ["F", "1a", 0.5396, 0.9243, 0.868], ["F", "1a", 0.627, 0.0338, 0.5547], ["F", "1a", 0.6955, 0.1438, 0.2962], ["F", "1a", 0.7233, 0.3342, 0.9894], ["F", "1a", 0.7583, 0.3624, 0.6064], ["F", "1a", 0.8007, 0.5497, 0.301], ["F", "1a", 0.8573, 0.6612, 0.0399], ["F", "1a", 0.986, 0.7701, 0.7274]], "relaxed_in": "r²SCAN+rVV10", "starting_structure": "a guess, made by putting other elements into another crystal's structure, and relaxing or resizing it with learned potentials"}, "values": {"host_band_gap_eV": 6.24, "stable_charges": [3, 2, 1, 0, -1], "further_charges_may_be_stable": true, "transition_levels": [{"charges": "+3/+2", "above_valence_band_eV": 1.2, "below_conduction_band_eV": 5.05}, {"charges": "+2/+1", "above_valence_band_eV": 1.52, "below_conduction_band_eV": 4.72}, {"charges": "+1/0", "above_valence_band_eV": 1.95, "below_conduction_band_eV": 4.29}, {"charges": "0/-1", "above_valence_band_eV": 2.36, "below_conduction_band_eV": 3.88}], "formation_energy_with_fermi_level_at_valence_band_top_eV": {"+3": null, "+2": null, "+1": null, "0": 2.25, "-1": 4.62}, "formation_energy_with_fermi_level_in_mid_gap_eV": 1.5, "growth_for_these_energies": {"favours_the_defect": "most", "chemical_potentials_from_elements_at_0_K_eV": {"S": 0.0, "F": -3.07}, "in_equilibrium_with": ["solid PF₅ from the Materials Project", "solid SnS₂ from the Materials Project"]}, "unpaired_electrons": {"+3": null, "+2": 1, "+1": null, "0": 1, "-1": 0}, "capture_of_a_carrier": {"charge_before": 0, "captures": "electron", "zero_phonon_line_eV": 3.88, "relaxation_energy_eV": 1.6, "mean_phonon_energy_meV": 51, "huang_rhys_factor": null, "classical_barrier_to_nonradiative_capture_eV": null, "emission_peak_if_radiative_eV": 2.28, "emission_width_at_300_K_eV": 0.77}}, "ground_state": {"method": "r²SCAN+rVV10", "program": "our DFT code", "energy_above_hull_meV_per_atom": 0, "magnetic_order": "none"}, "notes_on_the_results": {"notes": ["Charges from +3 to −1 were calculated, in a supercell of 90 atoms whose images lie 10.4 Å apart. There, at one mean-value k-point, away from Γ, VASP relaxed 18 defect structures with PBEsol, and then, with r²SCAN+rVV10, the best at each charge that the defect held. A relaxation stops, often at its first step in the second functional, once it is predicted to gain under 4 meV more in the first or 8 meV in the second, and that gain is counted. One that runs out of steps may have up to 50 meV left. The size correction (after Kumagai and Oba) uses a static permittivity of 10.9 to 17.9 by axis. Of three sites it is on the one that is lowest at a charge of −1, by 0.05 and 0.17 eV in PBEsol. Its other charges were started only there, and on another site its levels may differ. Of the 14 sites that F has, only three were calculated.", "Aligned by the mean electrostatic potential, HSE06's valence-band top lies 0.47 eV below r²SCAN+rVV10's, and its conduction-band bottom 0.40 eV above r²SCAN+rVV10's, whose gap is 5.38 eV with the supercell's settings. These values leave out spin–orbit coupling, which narrows the ground state's gap by 0.05 eV. Unless it is said below, a deep level stays put while those edges move, so its depth changes by that edge's shift.", "The formation energies and levels are from single points in our DFT code with r²SCAN+rVV10, at the same k-point, on the structures that VASP relaxed: the perfect cell's and the defect's at charges of +3, +2, +1, 0 and −1. The elements' energies are our DFT code's too, as the chemical potentials are. The structures, the spins, the orbitals that decide which states count and the relaxation that follows a capture are VASP's. So are r²SCAN's own gap and band edges above, and the energy by which the perfect crystal traps a carrier, which therefore compares only roughly with the energies here.", "At a charge of −1, it has 1 P at 2.11 Å and 2 Sn at 2.62 to 2.69 Å, where F had 1 P at 1.64 Å and 1 Sn at 2.71 Å, and lies 0.4 Å off the site. At a charge of 0, with one unpaired electron and 83% of the atoms' spin on one S, it has 1 P at 2.18 Å, 1 F at 2.64 Å and 1 Sn at 2.82 Å, where F had 1 P at 1.64 Å, 1 F at 2.27 Å and 1 Sn at 2.71 Å, and lies 0.4 Å off the site. At a charge of +1, it has 1 P at 2.22 Å, 1 Sn at 2.33 Å and 3 F at 2.62 to 2.70 Å, where F had 1 P at 1.64 Å and 2 F at 2.28 Å, and lies 1.2 Å off the site, and 2 F atoms have moved 0.6 to 0.8 Å away from the defect's site. At a charge of +2, with one unpaired electron and 79% of the atoms' spin on one S, it has 1 P at 2.34 Å, 1 Sn at 2.45 Å and 5 F at 2.54 to 2.77 Å, where F had 1 P at 1.64 Å and 3 F at 2.28 Å, and lies 1.5 Å off the site, and one Sn atom has moved 0.8 Å away from the defect's site. At a charge of +3, it has 1 F at 1.68 Å, where F had 1 P at 1.64 Å (of which 1 P is now 2.53 Å away), and lies 1.0 Å off the site, and 3 F atoms have moved 0.8 to 1.0 Å towards the defect's site.", "At a charge of 0 the defect can capture an electron from the conduction-band bottom, which frees 3.88 eV. The atoms then move, by 5.9 amu^½ Å in mass-weighted distance, and give 1.60 eV to phonons, so the emission peaks at 2.28 eV. Of that relaxation, 0.63 eV is the correction for the cell's size, mostly for the ions' polarisation beyond it. The motion and its forces are only those within the cell. By the forces that set off that motion, the phonons' mean energy is 51 meV. That makes the band 0.67 eV wide at half its height in the cold, and 0.77 eV at 300 K. The classical barrier to capture and the Huang–Rhys factor are too sensitive to the small forces that were left on the initial structure to be given. Any error in HSE06's gap passes into these energies. Stiff modes rule the phonons' mean energy, so a Huang–Rhys factor made from it would be a lower bound. The electron is taken from its band's edge, though by this method it first traps itself in this crystal, by 1.26 eV, which would lower the zero-phonon line by as much. In our tests in GaN, this method's emission peaks were 0.15 to 0.9 eV too low.", "F₂ is taken as no richer than at 1000 K and 1 bar, and all else is at 0 K. With the Fermi level near enough to the valence-band top, or less than 1.63 eV below the conduction-band bottom, its energy may be below zero, and if so it would form until it had pushed the Fermi level back.", "By this method, the last hole at a charge of +3 and +2 is bound hardly more deeply, if at all, than one that traps itself in the perfect crystal, which gains 1.52 eV with its self-interaction avoided. So it may belong or pass to the host, and those charges may not be stable. No charge more positive than +3 was calculated, though it may reach one, so a level may be missing, and the formation energy too high. Only the nearest neighbours are listed, so longer bonds may be left out. HSE06 often makes so wide a gap too narrow, by a few tenths of an eV or, in the widest, by over 2 eV, so levels may lie further from one edge or both than is given, and one just inside the true gap may be missed. The edges' error also passes into the formation energies of charged states, and of those with a shallow or localised carrier.", "At one or more charges, the potentials at the distant atoms, on which the correction for the supercell's size is aligned, disagree among themselves. So that correction is unusually uncertain there, and the values that it's likeliest to spoil aren't given.", "With two or more holes, this defect may have a lower structure than the search found, since the atoms around it can then bond or move in more ways than were tried. So the values that this is likeliest to change aren't given, and the others are for the structures that were found."]}, "run_times": {"this_property": ["Our DFT code, r²SCAN single point (18 atoms, 45 k-points): 16 s on 4 vCPUs (AMD EPYC).", "Our DFT code, r²SCAN single point (18 atoms, 200 k-points): 14 s on 16 vCPUs (AMD EPYC).", "Our DFT code, r²SCAN single point with band energies, 3 runs (18 atoms, 45 k-points): from 6 s (bands at 30 k-points) to 20 s (bands at 170 k-points) on 16 vCPUs, summing to 37 s.", "Our DFT code, HSE06 single point with band energies (18 atoms, 36 k-points, bands at 2 k-points): 2.1 min on 16 vCPUs (Intel Xeon).", "Our DFT code, r²SCAN single point with band energies (18 atoms, 96 k-points, bands at 4 k-points): 6 s on 16 vCPUs (AMD EPYC).", "Our DFT code, r²SCAN DFPT Γ-point phonons, permittivity and Born charges with their ground state (18 atoms, 45 k-points, further k-points of its own for the field's response): 96 s on 16 vCPUs (Intel Xeon).", "pydefect, finite-size charge corrections, 21 runs: 2 to 3 s each on 4 vCPUs, summing to 50 s.", "Our DFT code, r²SCAN+rVV10 single point, 6 runs (90 atoms, 1 k-point): from 32 s (charged cell) to 1.9 min (spin-polarised) on 4 vCPUs (Intel Xeon), summing to 6.8 min.", "Our DFT code, r²SCAN+rVV10 single point with band energies (18 atoms, 96 k-points, bands at 4 k-points): 56 s on 4 vCPUs (Intel Xeon).", "Its runs, timed or not, include those on the perfect crystal, and any on an element, but not those behind its hull of competing phases."]}}